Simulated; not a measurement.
{"material": "amorphous SiO₂/largely crystalline HfO₂ with an oxide layer of 50% B and 50% Pa, at 3.6×10¹⁴ cations/cm²", "family": "thinner and thicker dipole layers between amorphous silica and largely crystalline hafnia", "design": {"dopant": "Pa", "codopant": "B", "share": 50, "cations": 4}, "added_cations_1e14_per_cm2": {"B": 1.81, "Pa": 1.81}, "method": "Learned potentials made this structure. NEP89 quenched the two films, and PET-MAD relaxed them, and then, with every mass set to 25 u, melted the middle of the stack at 5000 K, held it at 3200 K for 4.5 ps, cooled it to 1400 K in 9 ps and then to 100 K, and relaxed it. r²SCAN at 500 eV (PAW, Γ point, dipole correction) then relaxed it for up to 12 steps, towards 0.12 eV/Å. Atoms tagged 0 stayed where the potentials put them, and those tagged 2 moved as one body. The undoped stacks' and crystalline oxides' values were calculated beforehand in the DFT code, with the same PAW files. A threshold shift is the vacuum step of a blank, which is the same stack with a layer of HfO₂, less this stack's. The blank's layer has as many cations as this one. What HSE06 adds to the blank is taken from a blank with eight. No cell was tested for whether bonds still join the silica to the hafnia.", "check_against_measurements": "At this dose the method failed its check. With La, Al and Y, mean shifts from the blank were 0.165 V off, where predicting no shift gives 0.166, though the three came out in the measured order. From the stack with no layer, which wasn't the check's zero, they were 0.05 V off. The measured values were interpolated or scaled from other doses, and the other elements and quantities are unchecked at this one. No measured shift was compared for B. No measured shift was compared for Pa.", "limits": "There is no silicon channel, gate metal or fixed charge, and the layer was put at the interface by hand. The potentials have no explicit long-range electrostatics. PET-MAD's energies favour large dipoles more than r²SCAN's do, so it probably exaggerates differences between layers. The slab's free faces can set its gap. The melt's height is fixed by an assumed volume for each oxide, which the added thickness mostly repeats.", "note": "This is one small glass. Its step scatters from glass to glass by 0.6 to 1.2 V, depending on the layer, so only the mean of many is a prediction. A state's shares are as the DFT code divides it among the atoms, and another division would give other shares.", "zero_of_the_shifts": "The blank only adds HfO₂ to HfO₂, which should shift nothing, yet its vacuum step lies 0.21 ± 0.05 V from that of the stack with no layer, for an unknown cause. So the zero of these shifts is unsure by about that much, and those from the blank were mostly more negative than the measured ones.", "threshold_shift_of_all_cells_V": {"mean": -0.231, "standard_error": 0.065, "cells": 126, "mean_from_the_stack_with_no_layer": -0.014}, "r2SCAN": {"vacuum_step_hafnia_less_silica_eV": -2.471, "slab_gap_eV": 2.401, "highest_filled_state_shares": {"Si": 0.01, "O": 0.95, "Hf": 0.05, "B": 0.0, "Pa": 0.0}, "lowest_empty_state_shares": {"Si": 0.0, "O": 0.1, "Hf": 0.01, "B": 0.0, "Pa": 0.89}, "threshold_shift_V": 0.913, "largest_force_left_eV_per_angstrom": 0.084, "dopants": {"B": {"effective_coordination_number": 2.98, "oxygen_bond_angstrom": 1.371, "share_of_its_oxygens_on_Si": 0.0, "share_of_its_oxygens_on_Hf": 0.83}, "Pa": {"effective_coordination_number": 4.24, "oxygen_bond_angstrom": 2.067, "share_of_its_oxygens_on_Si": 0.22, "share_of_its_oxygens_on_Hf": 0.67}}, "Si_O_Si_bridges": 39, "oxygens_on_one_Si": 19, "O_O_bonds": 0}, "structure_from_the_learned_potentials": {"cell_angstrom": [10.5, 10.5, 28.0], "elements": "Si O Si O Si O Si Si O O O Si O Si O O O Si O O O O Si O Si O O O O Si O O O O O O Si Si Si Si Si O O O O O Si O O O O O O O O O Si O O O Si Si O O O Si O Si O O Si Si O O Hf Hf O O Hf O Hf O O O O Hf Hf O Hf O Hf O O Hf O O O O O Hf O Hf O O O O Hf O O O O Hf O O Hf O O Hf Hf O O Hf O Hf Hf O Hf O O O Hf O O O Hf O O O O O O Hf Hf O O B O Pa O Pa O O O B O O", "tags": "010100001111110111111101100110010010111010000111100000100001010011010010121221122121122112221112211121211111221211112211122212121221221222121222111111111111", "positions_angstrom": [[3.743, 9.258, 7.287], [5.524, 3.296, 10.907], [0.996, 9.025, 6.446], [1.661, 4.867, 12.187], [5.669, 6.847, 7.453], [3.729, 0.395, 7.501], [1.188, 6.043, 6.126], [9.689, 3.949, 5.895], [7.486, 9.565, 12.269], [9.993, 9.152, 12.275], [4.154, 8.63, 15.116], [8.72, 1.342, 9.351], [1.412, 8.426, 10.65], [1.552, 4.02, 10.8], [6.398, 7.084, 8.878], [10.103, 0.448, 15.6], [1.895, 5.786, 14.73], [8.702, 9.278, 11.239], [0.365, 4.665, 9.925], [6.059, 9.797, 17.638], [3.546, 0.385, 14.609], [3.823, 10.376, 17.49], [3.985, 4.706, 6.248], [7.769, 1.831, 12.717], [2.504, 4.779, 13.571], [5.349, 4.508, 5.322], [6.988, 3.467, 7.156], [8.631, 2.676, 10.228], [5.256, 1.476, 16.463], [10.188, 5.199, 8.561], [9.614, 4.097, 7.522], [1.157, 2.46, 11.066], [8.946, 6.193, 8.845], [3.477, 3.138, 6.486], [3.014, 3.998, 10.072], [4.702, 2.614, 8.568], [5.475, 4.652, 14.046], [10.091, 9.459, 16.286], [4.225, 2.888, 10.09], [4.295, 1.884, 7.183], [6.321, 2.499, 15.796], [2.595, 9.152, 6.138], [4.532, 5.652, 7.498], [8.241, 4.316, 5.19], [0.747, 9.041, 8.056], [3.613, 1.583, 10.862], [1.133, 9.1, 12.12], [8.986, 0.029, 10.276], [1.881, 8.306, 13.282], [8.18, 1.117, 6.151], [0.695, 7.567, 5.779], [9.844, 1.242, 8.161], [0.072, 10.287, 5.958], [0.232, 5.026, 5.309], [1.803, 0.271, 9.594], [2.716, 5.594, 5.723], [6.854, 4.629, 6.004], [5.634, 1.477, 6.371], [7.288, 1.22, 8.562], [6.806, 4.523, 13.208], [9.772, 1.103, 6.509], [5.258, 0.739, 17.942], [5.046, 8.304, 6.951], [3.22, 8.6, 8.68], [8.312, 7.962, 10.464], [7.71, 6.646, 9.755], [6.85, 6.189, 6.514], [1.796, 9.181, 9.27], [0.929, 5.877, 7.737], [10.278, 2.436, 5.711], [2.063, 1.123, 10.942], [7.044, 1.832, 7.066], [1.552, 4.61, 18.378], [2.987, 3.043, 20.798], [3.328, 2.182, 15.433], [1.738, 6.535, 22.384], [5.841, 4.79, 22.808], [8.58, 9.305, 16.845], [2.335, 9.86, 18.725], [0.591, 4.786, 22.81], [1.738, 3.037, 22.384], [1.705, 0.126, 12.159], [8.236, 3.037, 20.798], [2.489, 8.367, 17.139], [4.09, 5.056, 13.276], [9.65, 8.285, 21.28], [6.988, 3.038, 22.385], [5.584, 5.458, 15.402], [2.864, 3.026, 18.614], [0.594, 8.286, 22.804], [4.4, 8.289, 21.28], [5.515, 10.039, 20.994], [1.714, 2.401, 16.681], [5.308, 5.063, 17.369], [5.273, 3.023, 14.62], [0.593, 1.288, 22.807], [8.235, 6.54, 20.798], [4.364, 1.555, 19.115], [0.624, 6.865, 17.867], [2.632, 6.554, 18.702], [3.034, 4.791, 22.756], [7.757, 6.599, 18.731], [0.264, 6.534, 20.994], [7.647, 1.738, 15.399], [6.134, 6.941, 17.514], [3.979, 8.21, 19.137], [7.848, 9.912, 18.666], [0.494, 9.877, 17.639], [0.266, 3.038, 20.994], [2.984, 10.037, 20.796], [4.01, 4.857, 19.148], [9.651, 4.786, 21.281], [7.055, 8.318, 19.398], [3.93, 3.499, 16.969], [4.655, 8.322, 17.163], [1.373, 8.2, 19.525], [8.285, 1.291, 22.756], [1.737, 10.036, 22.381], [7.322, 3.615, 11.473], [1.642, 1.305, 18.902], [9.307, 1.287, 19.041], [9.651, 1.288, 21.28], [5.842, 1.288, 22.81], [6.986, 6.538, 22.383], [7.926, 3.094, 18.679], [3.035, 8.288, 22.755], [2.167, 7.736, 15.136], [3.035, 1.289, 22.749], [8.762, 6.088, 16.914], [8.282, 4.789, 22.753], [4.4, 4.789, 21.281], [9.359, 4.779, 19.1], [8.286, 8.288, 22.756], [8.235, 10.039, 20.799], [0.138, 1.419, 17.425], [5.514, 3.038, 20.996], [2.985, 6.538, 20.798], [5.843, 8.29, 22.807], [3.7, 6.36, 17.025], [0.262, 10.037, 20.994], [2.418, 3.262, 14.116], [4.403, 1.288, 21.278], [6.989, 10.038, 22.385], [5.514, 6.54, 20.993], [7.437, 5.444, 10.754], [0.286, 7.816, 18.791], [9.398, 3.05, 17.14], [7.857, 0.282, 13.911], [0.253, 8.263, 15.471], [10.363, 4.981, 17.103], [6.772, 4.817, 18.954], [6.762, 3.565, 16.908], [5.832, 10.173, 14.392], [4.514, 9.928, 14.65], [6.785, 1.318, 18.591], [9.509, 8.124, 19.101]]}, "structure_after_r2SCAN": {"cell_angstrom": [10.5, 10.5, 28.0], "elements": "Si O Si O Si O Si Si O O O Si O Si O O O Si O O O O Si O Si O O O O Si O O O O O O Si Si Si Si Si O O O O O Si O O O O O O O O O Si O O O Si Si O O O Si O Si O O Si Si O O Hf Hf O O Hf O Hf O O O O Hf Hf O Hf O Hf O O Hf O O O O O Hf O Hf O O O O Hf O O O O Hf O O Hf O O Hf Hf O O Hf O Hf Hf O Hf O O O Hf O O O Hf O O O O O O Hf Hf O O B O Pa O Pa O O O B O O", "tags": "010100001111110111111101100110010010111010000111100000100001010011010010121221122121122112221112211121211111221211112211122212121221221222121222111111111111", "positions_angstrom": [[3.743, 9.258, 7.287], [5.521, 3.293, 10.905], [0.996, 9.025, 6.446], [1.583, 4.863, 12.19], [5.669, 6.847, 7.453], [3.729, 0.395, 7.501], [1.188, 6.043, 6.126], [9.689, 3.949, 5.895], [7.45, 9.621, 12.278], [9.951, 9.176, 12.265], [3.926, 8.659, 15.256], [8.712, 1.347, 9.35], [1.414, 8.446, 10.672], [1.539, 4.019, 10.795], [6.398, 7.084, 8.878], [9.8, 0.4, 15.715], [1.774, 5.842, 14.712], [8.668, 9.294, 11.24], [0.357, 4.659, 9.92], [5.754, 9.791, 17.776], [3.302, 0.395, 14.716], [3.514, 10.359, 17.638], [3.985, 4.706, 6.248], [7.638, 1.862, 12.803], [2.383, 4.798, 13.593], [5.349, 4.508, 5.322], [6.988, 3.467, 7.156], [8.594, 2.65, 10.286], [4.95, 1.444, 16.578], [10.188, 5.199, 8.561], [9.614, 4.097, 7.522], [1.15, 2.458, 11.059], [8.946, 6.193, 8.845], [3.477, 3.138, 6.486], [3.014, 4.006, 10.098], [4.702, 2.614, 8.568], [5.326, 4.608, 14.128], [9.803, 9.414, 16.409], [4.217, 2.888, 10.086], [4.295, 1.884, 7.183], [6.038, 2.437, 15.906], [2.595, 9.152, 6.138], [4.532, 5.652, 7.498], [8.241, 4.316, 5.19], [0.747, 9.041, 8.056], [3.61, 1.587, 10.872], [1.085, 9.132, 12.124], [8.955, 0.013, 10.251], [1.74, 8.362, 13.364], [8.18, 1.117, 6.151], [0.695, 7.567, 5.779], [9.844, 1.242, 8.161], [0.072, 10.287, 5.958], [0.232, 5.026, 5.309], [1.803, 0.271, 9.591], [2.716, 5.594, 5.723], [6.854, 4.629, 6.004], [5.634, 1.477, 6.371], [7.288, 1.22, 8.562], [6.662, 4.464, 13.294], [9.772, 1.103, 6.509], [4.94, 0.731, 18.072], [5.046, 8.304, 6.951], [3.22, 8.6, 8.68], [8.265, 7.954, 10.514], [7.705, 6.639, 9.761], [6.85, 6.189, 6.514], [1.798, 9.18, 9.272], [0.929, 5.877, 7.737], [10.278, 2.436, 5.711], [2.059, 1.125, 10.934], [7.044, 1.832, 7.066], [1.216, 4.586, 18.496], [2.636, 3.029, 20.928], [3.041, 2.187, 15.536], [1.387, 6.521, 22.514], [5.49, 4.775, 22.938], [8.299, 9.251, 16.985], [2.017, 9.842, 18.852], [0.24, 4.772, 22.941], [1.387, 3.023, 22.514], [1.68, 0.146, 12.162], [7.885, 3.022, 20.929], [2.199, 8.353, 17.259], [3.974, 5.031, 13.321], [9.299, 8.271, 21.41], [6.637, 3.023, 22.515], [5.383, 5.409, 15.5], [2.546, 3.019, 18.724], [0.243, 8.272, 22.935], [4.049, 8.275, 21.41], [5.164, 10.025, 21.125], [1.404, 2.369, 16.768], [5.016, 5.044, 17.453], [5.04, 2.997, 14.719], [0.242, 1.273, 22.937], [7.884, 6.526, 20.928], [4.037, 1.553, 19.238], [0.309, 6.835, 17.993], [2.323, 6.534, 18.818], [2.683, 4.776, 22.887], [7.424, 6.593, 18.866], [-0.087, 6.52, 21.125], [7.353, 1.664, 15.492], [5.828, 6.922, 17.642], [3.654, 8.188, 19.271], [7.537, 9.903, 18.793], [0.19, 9.846, 17.764], [-0.085, 3.023, 21.124], [2.634, 10.022, 20.927], [3.674, 4.841, 19.269], [9.3, 4.771, 21.411], [6.74, 8.312, 19.533], [3.628, 3.483, 17.086], [4.357, 8.314, 17.307], [1.05, 8.181, 19.644], [7.934, 1.277, 22.886], [1.386, 10.022, 22.512], [7.288, 3.626, 11.521], [1.308, 1.298, 19.014], [8.972, 1.235, 19.158], [9.3, 1.274, 21.411], [5.492, 1.273, 22.94], [6.636, 6.524, 22.513], [7.592, 3.07, 18.804], [2.684, 8.273, 22.885], [1.935, 7.764, 15.208], [2.684, 1.275, 22.88], [8.432, 6.063, 17.061], [7.931, 4.774, 22.883], [4.049, 4.774, 21.411], [9.038, 4.778, 19.216], [7.935, 8.274, 22.887], [7.884, 10.025, 20.929], [-0.172, 1.39, 17.534], [5.163, 3.024, 21.126], [2.634, 6.524, 20.928], [5.492, 8.276, 22.937], [3.412, 6.347, 17.139], [-0.089, 10.022, 21.125], [2.234, 3.302, 14.196], [4.052, 1.273, 21.409], [6.638, 10.024, 22.516], [5.163, 6.525, 21.123], [7.439, 5.446, 10.789], [-0.033, 7.786, 18.919], [9.098, 3.031, 17.303], [7.6, 0.286, 13.941], [0.002, 8.252, 15.569], [10.027, 4.966, 17.245], [6.441, 4.79, 19.07], [6.456, 3.489, 17.039], [5.58, 10.182, 14.404], [4.273, 9.941, 14.742], [6.454, 1.314, 18.733], [9.19, 8.085, 19.234]]}, "run_times": ["melt and quench of 2 cells with the learned potential PET-MAD, 64 runs (156 atoms): 2,902 to 4,770 s each on 4 vCPUs (AMD EPYC).", "r²SCAN relaxation, 127 runs (156 atoms): 248 to 3,036 s each on 16 vCPUs (AMD EPYC, Intel Xeon).", "HSE06 single point, 4 runs (156 atoms): 382 to 562 s each on 16 vCPUs (AMD EPYC)."]}